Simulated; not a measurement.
{"formula": "Sc2TiSe4", "space_group": "C2/m", "property": "relaxed structure and formation energy", "method": {"name": "r²SCAN", "program": "dft", "known_error": "On compounds other than oxides and halides in our tests, it missed measured formation enthalpies by 0.06 eV per atom and volumes by 1.6% on average. Its competing phases and elements may have used any of our builds. Put on one zero, their energies agreed within 0.13 meV per atom in nine of ten, but about one magnetic run in fifty ended in another state."}, "notes": ["A learned potential took the relaxation's first steps, and DFT finished it. No distortion of lower symmetry was looked for, except any that an order of spins or orbitals brings, so the crystal may be unstable against one.", "The hull is built from a list of measured and predicted phases of these elements, in the same method. Most of those were relaxed by a learned potential and then loosely by DFT, which in a few left the potential's cell as it was.", "In our tests the cohesive energies of 22 transition metals missed by 0.4 eV per atom on average, and a compound carries its elements' errors in proportion.", "A label such as Se1 counts that element's sites, in the structure's order.", "Our list of phases has no other structure of this formula, so none was compared.", "Its gap is called direct or indirect in the zone of the magnetic cell, which is twice as large as the crystal's primitive cell and folds its bands.", "r²SCAN can choose the wrong magnetic order, or give one to a crystal that really has none."], "caution": "Some of these results are doubtful; see the notes after them.", "structure": {"cell": {"a": 14.099, "b": 3.819, "c": 6.72, "beta": 118.8}, "sites": [["Sc", "4i", 0.2591, 0, 0.2444], ["Ti", "2a", 0, 0, 0], ["Se", "4i", 0.1195, 0, 0.7948], ["Se", "4i", 0.3711, 0, 0.7128]], "relaxed_in": "r²SCAN", "before_relaxation": {"source": "a calculated one from the Alexandria database", "space_group": "C2/m", "cell": {"a": 13.846, "b": 3.792, "c": 6.707, "beta": 118.46}, "sites": [["Sc", "4i", 0.2543, 0, 0.2388], ["Ti", "2a", 0, 0, 0], ["Se", "4i", 0.1161, 0, 0.7904], ["Se", "4i", 0.3775, 0, 0.7132]]}}, "values": {"formation_energy_eV_per_atom": -1.753, "energy_above_hull_meV_per_atom": 20, "cohesive_energy_eV_per_atom": 5.02, "band_gap_eV": 0.31, "gap_is_direct": false, "least_direct_gap_eV": 0.53, "density_g_per_cm3": 4.75, "volume_Å3_per_atom": 22.65, "magnetic_order": "antiferromagnetic", "kind_of_order_is_decided_in_this_method": true, "net_moment_μB_per_formula_unit": 0.0, "dimensions_of_bonding": 3, "is_polar": false, "nearest_neighbours_Å": {"Ti–Se": 2.64, "Sc–Se": 2.66}, "neighbours": {"Sc": "6 Se (2 at 2.66, 1 at 2.70 and 3 at 2.76 Å) and 1 Ti at 3.20 Å [ScSe₆ octahedron, angles 86 to 94°]", "Ti": "6 Se (2 at 2.64 and 4 at 2.70 Å) and 2 Sc at 3.20 Å [TiSe₆ octahedron]", "Se1": "1 Ti at 2.64 Å and 3 Sc (2 at 2.66 and 1 at 2.70 Å)", "Se2": "2 Ti at 2.70 Å and 3 Sc at 2.76 Å"}, "shortest_distances_of_other_pairs_Å": {"Sc–Sc": 3.7, "Ti–Ti": 3.82}, "lowest_mixture_of_other_formulas": [{"formula": "Sc2Se3", "space_group": "Fddd", "share_of_atoms": 0.714, "formation_energy_eV_per_atom": -1.97, "structure_is_from": "the Materials Project"}, {"formula": "TiSe", "space_group": "P-6m2", "share_of_atoms": 0.286, "formation_energy_eV_per_atom": -1.281, "structure_is_by_analogy": true}], "energy_above_that_mixture_meV_per_atom": 20}, "notes_on_the_results": {"notes": ["Through its 6 Se, Sc shares a face with 1 Ti, edges with 6 Sc, and corners with 6 Ti. Through its 6 Se, Ti shares faces with 2 Sc, edges with 2 Ti, and corners with 12 Sc.", "The formation energy is relative to hcp Sc (ferromagnetic in r²SCAN, unlike the real metal; the moments lower that metal by about 40 meV per Sc atom), ω-Ti (lower in r²SCAN than its usual form) and trigonal Se.", "Without a U, the gap in r²SCAN of a compound with moments on an open d shell can be several times too narrow."]}, "run_times": {"relaxation_and_ground_state": ["The learned potential PET-MAD, first guess at the structure, which DFT may not use (7 atoms): 16 s on 4 vCPUs (AMD EPYC).", "r²SCAN single point, 7 runs (7 atoms): from 11 s (243 k-points, light settings) to 23 s (240 k-points, spin-polarised, light settings) on 4 vCPUs (AMD EPYC), summing to 2.2 min.", "r²SCAN single point, 11 runs (spin-polarised): from 9 s (7 atoms, 360 k-points, light settings) to 58 s (28 atoms, 90 k-points, light settings) on 16 vCPUs (AMD EPYC), summing to 3.6 min.", "r²SCAN relaxation, 2 runs (spin-polarised): 21 s (7 atoms, 240 k-points, 7 steps) and 43 s (14 atoms, 64 k-points, 6 steps) on 16 vCPUs (AMD EPYC).", "r²SCAN single point with band energies, 3 runs (14 atoms, 120 k-points, spin-polarised): from 17 s (bands at 15 k-points) to 37 s (bands at 198 k-points) on 16 vCPUs (AMD EPYC), summing to 87 s.", "Together these used 1.8 vCPU-hours."]}}